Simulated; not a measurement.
{"formula": "Li2Pt(OH)6", "space_group": "P-3", "property": "refractive index and optical absorption", "method": {"name": "r²SCAN+rVV10 by independent particles, moved to HSE06's gap, without excitons, local fields, phonons or spin–orbit coupling", "program": "dft", "known_error": "In our tests on 54 crystals with direct gaps over 1.2 eV, it missed the refractive index measured below the gap by 3% on average, while Abbe numbers were about a quarter too high, and absorption near the edge was often only half the measured."}, "notes": ["Local fields would lower the index and the absorption most for light polarised perpendicular to its layers. In our tests on four layered semiconductors, that index less the one within the layers was 0.2 to 0.6 too high, so a large birefringence may be half the real one, and a small one many times too small or of the wrong sign. If p, d or f levels of Pt form a band edge, spin–orbit coupling mixes them, which can brighten a weak or forbidden transition, though not one that parity forbids.", "If this gap lies between the filled and the empty d levels of Pt, excitations within that shell can absorb light far below it.", "The onsets share the error of HSE06's gap. We have no test on such crystals, and in our tests on nine compounds of Pd, Pt or Ir without moments, none an oxide, fluoride or chloride, HSE06 missed the measured gap by 0.3 eV on average, either way.", "The remaining notes are on the crystal's structure and ground state.", "In our tests on compounds of Rh, Ir, Pd, Pt or Au with oxygen or a halogen, the gap in r²SCAN+rVV10 was typically 30 to 50% narrower than HSE06's, which may itself be too wide."], "structure": {"cell": {"a": 5.315, "c": 4.45}, "sites": [["Li", "2d", "1/3", "2/3", 0.0447], ["Pt", "1a", 0, 0, 0], ["O", "6g", -0.0073, 0.3168, 0.2423], ["H", "6g", 0.138, 0.7743, 0.5879]], "relaxed_in": "r²SCAN+rVV10", "starting_structure": "a calculated one from the Materials Project"}, "values": {"refractive_index_at_long_wavelengths": 1.86, "electronic_permittivity": 3.46, "refractive_index_at_589_nm": 1.89, "refractive_index_at_589_nm_by_polarisation": {"across c": 1.89, "along c": 1.9}, "birefringence_at_long_wavelengths": 0.015, "birefringence_at_589_nm": 0.013, "abbe_number": 35, "onset_of_direct_absorption_at_1_per_μm_eV": 4.88, "onset_above_band_gap_eV": 0.35, "onset_of_direct_absorption_at_10_per_μm_eV": 5.06, "direct_absorption_at_589_nm_per_μm": 0, "efficiency_of_an_ideal_solar_cell_0.5_μm_thick_by_direct_absorption_percent": 0.0}, "ground_state": {"method": "r²SCAN+rVV10", "program": "dft", "energy_above_hull_meV_per_atom": 0, "magnetic_order": "none"}, "notes_on_the_results": {"notes": ["Every transition is moved up by 1.44 eV, which makes the least direct gap 4.56 eV, as in HSE06. The band gap in HSE06 is 4.53 eV, and without phonons nothing is absorbed between the two.", "The transition across r²SCAN+rVV10's least direct gap, at L, is forbidden or nearly so: its Kane energy 2|p|²/m is under 0.01 eV. The first transition at that point whose mean Kane energy is 1 eV or more lies 1.87 eV higher.", "Direct absorption that is under 1 per μm, but can still matter in a thick piece, begins at the least direct gap of 4.56 eV.", "Up to 12 eV, the mean ε₂, smoothed, has peaks of 1.1 at 5.2 eV, 6.9 at 6.7 eV, 6.0 at 7.9 eV and 2.0 at 11.5 eV."]}, "run_times": {"this_property": ["HSE06 single point with band energies (15 atoms, 48 k-points, bands at 1 k-point): 11 s on 16 vCPUs (AMD EPYC).", "r²SCAN+rVV10 single point with independent-particle optics, 2 runs (15 atoms, 162 k-points): 14 s (1 k-point for the optics, 26 empty bands) and 6.9 min (37 empty bands) on 4 vCPUs (AMD EPYC).", "Together these used 32 vCPU-minutes."]}}